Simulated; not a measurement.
{"formula": "Na2PuSn3Se6", "space_group": "C2/m", "property": "band gap", "method": {"name": "HSE06, without phonons or spin–orbit coupling", "program": "dft", "known_error": "In our tests HSE06 left no gap in two magnets that are measured to have one of about 1 eV or more."}, "notes": ["The calculation keeps the crystal's symmetry, so it could miss a gap that needs orbitals or charges to order, or atoms to pair.", "The remaining notes are on the crystal's structure and ground state.", "A partly filled 5f shell has several states in r²SCAN, and a calculation can end in one that is up to 0.1 eV per atom above the lowest, with another gap and another ranking of the magnetic orders.", "r²SCAN puts the filled 5f levels of plutonium too high and the empty ones too low, so the real gap may be much wider than r²SCAN's.", "The ground state's band edges weren't searched for again with spin–orbit coupling, so its gap with that may be too wide. The ground state's two gaps alone don't show whether spin–orbit coupling has inverted the bands.", "r²SCAN+rVV10 can choose the wrong magnetic order, or give one to a crystal that really has none."], "caution": "Some of these results are doubtful; see the notes after them.", "values": {"band_gap_eV": 0.0}, "structure": {"cell": {"a": 7.277, "b": 12.475, "c": 7.359, "beta": 108.55}, "sites": [["Na", "4g", 0, 0.3318, 0], ["Pu", "2a", 0, 0, 0], ["Sn", "2d", 0, 0.5, 0.5], ["Sn", "4h", 0, 0.1635, 0.5], ["Se", "4i", 0.2332, 0, 0.7451], ["Se", "8j", 0.24, 0.1561, 0.2395]], "relaxed_in": "r²SCAN+rVV10", "starting_structure": "a calculated one from the Alexandria database"}, "ground_state": {"method": "r²SCAN+rVV10", "program": "dft", "energy_above_hull_meV_per_atom": 46, "band_gap_eV": 0.15, "band_gap_with_spin_orbit_eV": 0.06, "magnetic_order": "antiferromagnetic"}, "notes_on_the_results": {"notes": ["HSE06 closes the semilocal gap, though in our runs on magnetic salts it nearly always widened so narrow a gap, so its electrons may have settled in another state.", "The valence and conduction bands overlap, by at least 0.18 eV.", "The remaining notes are on the crystal's structure and ground state.", "The ground state's moments on plutonium are the spins alone, without the orbital moments that spin–orbit coupling brings. The real moments on plutonium, and their order, may be quite different, or they may vanish."]}, "run_times": {"this_property": ["HSE06 single point with band energies, 4 runs (24 atoms, 12 k-points, bands at 6 k-points, spin-polarised): 26 min to 2.1 h each on 32 vCPUs (Intel Xeon), summing to 3.9 h.", "PBEsol+U single point, 3 runs (24 atoms, 4 k-points, spin-polarised): 32 s to 2.2 min each on 4 vCPUs (Intel Xeon), summing to 4.4 min.", "PBEsol+U single point (24 atoms, 4 k-points, spin-polarised): 1.7 min on 16 vCPUs (Intel Xeon).", "PBEsol+U search for the lowest filling of the orbitals (24 atoms, 4 k-points, spin-polarised, light settings): 16 min on 4 vCPUs (Intel Xeon).", "Together these used 127 vCPU-hours."]}}